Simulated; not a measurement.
{"formula": "MgO", "crystal": "MgO", "space_group": "Fm-3m", "property": "how much a point defect lowers the lattice thermal conductivity", "of": {"defect": "P on Mg's site", "site": "4a (0, 0, 0)", "charge": 1, "unpaired_electrons": 0, "guest's_distance_from_that_site_in_r²SCAN_Å": 0.33, "masses_amu": {"P": 31.0, "Mg": 24.3}, "1e20_per_cm3_as_percent_of_the_atoms": 0.092}, "series": ["Defects on Mg's site in MgO, at a charge of +1, as scatterers of heat", "P on Mg's site in MgO, at each charge, as a scatterer of heat", "P on Mg's site in different crystals, at a charge of +1, as a scatterer of heat"], "method": {"programs": "VASP 6.6.1 for the forces, phono3py 4.13 for three-phonon scattering and the Boltzmann equation, FourPhonon 1.3 for four-phonon scattering, and our own scripts for the sum over the three lowest branches, isotope scattering (by Tamura's formula), relaxations, force constants and T-matrix", "steps": ["The defect's spin and starting structure were taken from a separate search of ours in VASP, among several structures.", "It was relaxed in r²SCAN in supercells of 64 and 216 sites, and from r²SCAN's structure in HSE06 and in PBEsol in 64, each at that method's own lattice constants, in a uniform background charge. Since one k-point can distort a defect in the small supercell, r²SCAN relaxed it there with 4 symmetric ones, and the force that one alone then leaves was taken out of the other two methods' relaxations. Its distances and stretching constants are given for the large supercell in r²SCAN, and for the small one in the other two.", "In each of those, force constants were calculated for the guest and its first neighbours, and for any far-moved or spin-bearing atoms and their neighbours, by moves of ±0.02 Å, with symmetry used for equivalent atoms. In r²SCAN's small supercell that was done for the nearest 19 atoms, out to about the second neighbours, and every method takes the outer ones' part from there. HSE06 and PBEsol take the change from the small supercell to the large one from r²SCAN. Further out, to about 8 Å, the change in the force constants comes from the defect's strain and the pure crystal's third-order constants.", "Each phonon's rate of scattering is the T-matrix's, which holds to all orders for one defect in an endless crystal (after Mingo and others, 2010). It's averaged over the defect's orientations, multiplied by the concentration, and added to the phonon's other rates. A rate that is given for a frequency is a weighted mean over the phonons within about 12% of it, each scaled to it as the fourth power (or within about 20% and as the square, for the pure crystal's). So near a sharp resonance it can be far from the rate at that very frequency. Mass and bonds interfere, so their separate parts don't add up to the whole. A resonance here is a frequency at which one scattering channel's phase shift rises through an odd multiple of π/2, where that channel scatters as strongly as it can. It may be sharp or very broad, and is counted only if the shift goes on by at least 0.1π before it falls back. The shifts are found with the crystal's spectrum smoothed over about 0.2% of its highest frequency, so a resonance that needs a sharper feature of that spectrum, such as a flat band's edge, isn't counted. In 200 tests on coarser grids of frequencies and wavevectors, 96% gave the same result within 3%. In the others the lowest resonance moved by up to 60%, or was found on only one grid.", "The pure crystal was relaxed in each method, at 0 K and with no thermal expansion. HSE06's was relaxed in r²SCAN with the hybrid's change in the forces and stress added, as found in a supercell of 64 atoms.", "Its harmonic force constants come from moving each atom by ±0.02 Å, in r²SCAN in a supercell of 216 atoms. HSE06's and PBEsol's are those, plus the method's own difference from r²SCAN in 64 atoms. Each supercell has one k-point, away from Γ, and a cutoff of 420 eV. The dipoles' long-range part has VASP's Born charges in PBEsol, and the electronic permittivity in r²SCAN from our DFT code. It's multiplied by 1.01 in HSE06 and 0.92 in PBEsol, as fitted to their distant force constants.", "Its third- and fourth-order constants were fitted to the forces in small, randomly shaken supercells, in r²SCAN and in PBEsol. HSE06 has no fit of its own. It takes r²SCAN's, with the third order multiplied by 0.98, the ratio of the two methods' cubic forces in one shaken supercell.", "The conductivity is the lattice's alone, with three-phonon, four-phonon and natural isotope scattering, and is a mean over directions unless one is named. Relaxation times were summed over a mesh of 29,791 wavevectors, except in the three lowest branches, which our own script summed over 6,000 distinct ones that crowd towards Γ. There the three- and four-phonon rates are interpolated, with the three-phonon ones near Γ calculated on meshes two and four times as fine. For longer waves than were calculated, both are taken to fall as the square of the frequency. What the full solution of the Boltzmann equation adds to the relaxation times' result was taken from a mesh of 9,261 wavevectors, and the tunnelling between branches was added."], "known_error": "This method missed our pass mark against measurements at 300 K. For 11 impurities that give few free carriers, r²SCAN's added thermal resistivity is typically off by a factor of 1.6, either way, where the mark was 1.5. The worst three are off by 2.5 to 3, and the conductivity itself typically by 22%. Of 21 pairs of their samples that differ clearly, 15 are in the right order. A twelfth impurity gave no result. No oxide is in that check. It's much worse for dopants that give free carriers. For five in Si, 3C-SiC and GaN, the measured added resistivity is typically four times r²SCAN's, and can be far more, probably because the carriers' own scattering is left out. So these values aren't those of a crystal with that many free carriers. The change in the force constants is cut off beyond the nearest atoms, in every method alike. Against r²SCAN's own forces for a frozen sound wave, on ten dopants, that put the bonds' part of the scattering off by about 10% in the middle of the acoustic band, and by a typical factor of 1.5 (2.7 at worst) at the lowest frequencies tested, either way. Against published calculations of 12 defects, r²SCAN's added resistivity is within 40% for nine. For three shallow dopants it's about two to four times smaller than theirs, which we haven't explained."}, "results": {"r²SCAN": {"mean_conductivity_at_300_K_without_free_carriers_W_per_m_K": {"pure": 50.4, "1e17 per cm³": 50.3, "1e18 per cm³": 50.1, "1e19 per cm³": 48.1, "1e20 per cm³": 36.6, "1e21 per cm³": 17.8}, "defects_per_cm3_that_lower_it_by": {"a tenth": 2.5e+19, "half": 3.7e+20}, "with_1e20_defects_per_cm3": {"fall_at_300_K_percent": 27, "added_thermal_resistivity_at_300_K_m_K_per_kW": 7.5, "conductivity_at_300_K_with_part_of_the_scattering_W_per_m_K": {"the change of mass alone": 49.5, "the change of the bonds alone": 37.0}, "other_conductivities_W_per_m_K": {"at 200 K": {"pure": 81.8, "with_defects": 53.1}, "at 400 K": {"pure": 36.0, "with_defects": 28.2}, "at 600 K": {"pure": 22.3, "with_defects": 19.1}, "with boundaries that limit free paths to 20 nm, at 300 K": {"pure": 19.7, "with_defects": 15.7}, "with boundaries that limit free paths to 100 nm, at 300 K": {"pure": 32.9, "with_defects": 23.7}, "with boundaries that limit free paths to 1000 nm, at 300 K": {"pure": 44.2, "with_defects": 31.2}}, "below_which_half_of_the_heat_is_carried_by_relaxation_times_at_300_K": {"frequency_THz": {"pure": 6.9}, "free_path_nm": {"pure": 33}}, "mean_scattering_rates_of_phonons_at_300_K_per_ns": {"2 THz": {"by_the_defects": 0.75, "by_their_mass_alone": 0.007, "by_their_bonds_alone": 0.74, "in_the_pure_crystal": 55}, "3 THz": {"by_the_defects": 3.8, "by_their_mass_alone": 0.04, "by_their_bonds_alone": 3.7, "in_the_pure_crystal": 140}, "4 THz": {"by_the_defects": 13, "by_their_mass_alone": 0.15, "by_their_bonds_alone": 12, "in_the_pure_crystal": 300}, "6 THz": {"by_the_defects": 120, "by_their_mass_alone": 1.4, "by_their_bonds_alone": 98, "in_the_pure_crystal": 330}, "8 THz": {"by_the_defects": 150, "by_their_mass_alone": 15, "by_their_bonds_alone": 150, "in_the_pure_crystal": 370}, "12 THz": {"by_the_defects": 180, "by_their_mass_alone": 4.8, "by_their_bonds_alone": 180, "in_the_pure_crystal": 540}}}, "lowest_resonance": {"frequency_THz": 6.3}, "the_guest's_neighbours": [{"to": "3 O", "distance_Å": 1.73, "stretching_constant_eV_per_Å2": 7.6}, {"to": "3 O", "distance_Å": 2.49, "stretching_constant_eV_per_Å2": 0.1}], "Mg's_neighbours_in_the_pure_crystal": [{"to": "6 O", "distance_Å": 2.1, "stretching_constant_eV_per_Å2": 1.4}], "principal_stiffnesses_against_moving_that_atom_alone_eV_per_Å2": {"P": [21.5, 21.5, 24.0], "Mg in the pure crystal": [12.3, 12.3, 12.3]}}, "HSE06": {"mean_conductivity_at_300_K_without_free_carriers_W_per_m_K": {"pure": 51.2, "1e17 per cm³": 51.2, "1e18 per cm³": 51.0, "1e19 per cm³": 48.9, "1e20 per cm³": 36.9, "1e21 per cm³": 17.7}, "defects_per_cm3_that_lower_it_by": {"a tenth": 2.4e+19, "half": 3.6e+20}, "with_1e20_defects_per_cm3": {"fall_at_300_K_percent": 28, "added_thermal_resistivity_at_300_K_m_K_per_kW": 7.6, "conductivity_at_300_K_with_part_of_the_scattering_W_per_m_K": {"the change of mass alone": 50.4, "the change of the bonds alone": 37.4}, "other_conductivities_W_per_m_K": {"at 200 K": {"pure": 83.3, "with_defects": 53.5}, "at 400 K": {"pure": 36.7, "with_defects": 28.6}, "at 600 K": {"pure": 22.6, "with_defects": 19.3}, "with boundaries that limit free paths to 20 nm, at 300 K": {"pure": 19.8, "with_defects": 15.6}, "with boundaries that limit free paths to 100 nm, at 300 K": {"pure": 33.2, "with_defects": 23.7}, "with boundaries that limit free paths to 1000 nm, at 300 K": {"pure": 44.8, "with_defects": 31.3}}, "below_which_half_of_the_heat_is_carried_by_relaxation_times_at_300_K": {"frequency_THz": {"pure": 6.8}, "free_path_nm": {"pure": 34}}, "mean_scattering_rates_of_phonons_at_300_K_per_ns": {"2 THz": {"by_the_defects": 0.92, "by_their_mass_alone": 0.0072, "by_their_bonds_alone": 0.91, "in_the_pure_crystal": 53}, "3 THz": {"by_the_defects": 4.8, "by_their_mass_alone": 0.041, "by_their_bonds_alone": 4.6, "in_the_pure_crystal": 130}, "4 THz": {"by_the_defects": 16, "by_their_mass_alone": 0.16, "by_their_bonds_alone": 14, "in_the_pure_crystal": 290}, "6 THz": {"by_the_defects": 140, "by_their_mass_alone": 1.5, "by_their_bonds_alone": 120, "in_the_pure_crystal": 330}, "8 THz": {"by_the_defects": 150, "by_their_mass_alone": 15, "by_their_bonds_alone": 150, "in_the_pure_crystal": 370}, "12 THz": {"by_the_defects": 190, "by_their_mass_alone": 5.0, "by_their_bonds_alone": 190, "in_the_pure_crystal": 540}}}, "lowest_resonance": {"frequency_THz": 6.3}, "the_guest's_neighbours": [{"to": "3 O"}, {"to": "3 O", "stretching_constant_eV_per_Å2": -0.3}], "Mg's_neighbours_in_the_pure_crystal": [{"to": "6 O", "distance_Å": 2.1, "stretching_constant_eV_per_Å2": 1.3}], "principal_stiffnesses_against_moving_that_atom_alone_eV_per_Å2": {"P": [24.1, 24.1, 26.6], "Mg in the pure crystal": [12.3, 12.3, 12.3]}}, "PBEsol": {"mean_conductivity_at_300_K_without_free_carriers_W_per_m_K": {"pure": 50.5, "1e17 per cm³": 50.5, "1e18 per cm³": 50.3, "1e19 per cm³": 48.5, "1e20 per cm³": 37.5, "1e21 per cm³": 18.7}, "defects_per_cm3_that_lower_it_by": {"a tenth": 2.8e+19, "half": 4.1e+20}, "with_1e20_defects_per_cm3": {"fall_at_300_K_percent": 26, "added_thermal_resistivity_at_300_K_m_K_per_kW": 6.9, "conductivity_at_300_K_with_part_of_the_scattering_W_per_m_K": {"the change of mass alone": 49.6, "the change of the bonds alone": 37.9}, "other_conductivities_W_per_m_K": {"at 200 K": {"pure": 81.1, "with_defects": 54.4}, "at 400 K": {"pure": 36.2, "with_defects": 28.9}, "at 600 K": {"pure": 22.3, "with_defects": 19.3}, "with boundaries that limit free paths to 20 nm, at 300 K": {"pure": 20.0, "with_defects": 16.2}, "with boundaries that limit free paths to 100 nm, at 300 K": {"pure": 33.5, "with_defects": 24.7}, "with boundaries that limit free paths to 1000 nm, at 300 K": {"pure": 44.8, "with_defects": 32.4}}, "below_which_half_of_the_heat_is_carried_by_relaxation_times_at_300_K": {"frequency_THz": {"pure": 6.9}, "free_path_nm": {"pure": 30}}, "mean_scattering_rates_of_phonons_at_300_K_per_ns": {"2 THz": {"by_the_defects": 0.61, "by_their_mass_alone": 0.0078, "by_their_bonds_alone": 0.6, "in_the_pure_crystal": 55}, "3 THz": {"by_the_defects": 3.1, "by_their_mass_alone": 0.045, "by_their_bonds_alone": 3.0, "in_the_pure_crystal": 150}, "4 THz": {"by_the_defects": 10, "by_their_mass_alone": 0.17, "by_their_bonds_alone": 9.2, "in_the_pure_crystal": 290}, "6 THz": {"by_the_defects": 110, "by_their_mass_alone": 1.6, "by_their_bonds_alone": 82, "in_the_pure_crystal": 310}, "8 THz": {"by_the_defects": 140, "by_their_mass_alone": 15, "by_their_bonds_alone": 130, "in_the_pure_crystal": 350}, "12 THz": {"by_the_defects": 170, "by_their_mass_alone": 5.3, "by_their_bonds_alone": 170, "in_the_pure_crystal": 550}}}, "lowest_resonance": {"frequency_THz": 6.3}, "the_guest's_neighbours": [{"to": "3 O"}, {"to": "3 O", "stretching_constant_eV_per_Å2": -0.6}], "Mg's_neighbours_in_the_pure_crystal": [{"to": "6 O", "distance_Å": 2.1, "stretching_constant_eV_per_Å2": 1.3}], "principal_stiffnesses_against_moving_that_atom_alone_eV_per_Å2": {"P": [18.8, 18.8, 20.9], "Mg in the pure crystal": [11.8, 11.8, 11.8]}}}, "structure": {"host": {"cell_in_Å": {"r²SCAN": {"a": 4.193}, "HSE06": {"a": 4.197}, "PBEsol": {"a": 4.208}}, "sites_in_r²SCAN": [["Mg", "4a", 0.0, 0.0, 0.0], ["O", "4b", 0.5, 0.5, 0.5]], "starting_structure": "a measured one from the Crystallography Open Database"}, "the_guest's_place_in_r²SCAN_as_fractions_of_the_cell": [0.046, 0.954, 0.954], "nearby_atoms_in_r²SCAN_in_Å_from_the_guest_with_x_along_a_and_y_in_the_plane_of_a_and_b": [["P", 0.0, 0.0, 0.0], ["O", 1.73, 0.11, 0.11], ["O", -0.11, -1.73, 0.11], ["O", -0.11, 0.11, -1.73], ["O", -0.17, 0.17, 2.47], ["O", -0.17, 2.47, 0.17], ["O", -2.47, 0.17, 0.17], ["Mg", 1.99, -1.99, 0.18], ["Mg", -0.18, -1.99, -1.99], ["Mg", 1.99, 0.18, -1.99], ["Mg", 1.87, 2.37, 0.19], ["Mg", -2.37, -1.87, 0.19], ["Mg", -2.37, 0.19, -1.87], ["Mg", -0.19, 2.37, -1.87], ["Mg", 1.87, 0.19, 2.37], ["Mg", -0.19, -1.87, 2.37], ["Mg", -2.26, 2.26, 0.19], ["Mg", -2.26, 0.19, 2.26], ["Mg", -0.19, 2.26, 2.26]]}, "notes": {"on all the methods": ["These values are for this defect alone, spread at random, with no clusters or precipitates. The higher concentrations may be far more than the crystal can dissolve.", "A charged defect comes with free carriers or with other defects that balance its charge, and their own scattering is left out, as is any heat that carriers conduct. For a shallow dopant, the free carriers can scatter more than the dopant does.", "The charge's pull on the ions is included only within the supercell. In 16 tests in r²SCAN, carrying it on to 11 Å by Coulomb's law typically raised the added resistivity by about 10% (from −4 to +21%), so it's probably a little low here, unless other charges screen that pull. The rates at the lowest frequencies typically rose by half, and at most nearly threefold, while some others fell. In 56 more tests it moved the lowest resonance by over 10% in about a tenth, and at most by a factor of two.", "Spin–orbit coupling is left out.", "In r²SCAN, the added resistivity at 1e20 per cm³ changes by 0.81% without the finest mesh of wavevectors, by relaxation times, and by 5.2% if the second neighbours' own force constants come from the strain alone.", "The pure crystal's own force constants and scattering rates were calculated once beforehand, in 138 core-hours, which the runs below leave out.", "VASP prints its BRMIX warning once in a charged cell's first, rough run, since that starts from neutral atoms' density. That one is harmless."]}, "run_times": ["r²SCAN relaxation in VASP, 3 runs (64 to 216 atoms): 294 to 1,701 s each on 32 vCPUs (AMD EPYC).", "r²SCAN relaxation in VASP (64 atoms): 76 s on 16 vCPUs (AMD EPYC).", "r²SCAN force constants in VASP (64 atoms): 721 s on 16 vCPUs (Intel Xeon).", "the change in the force constants, and the supercell's stability, 4 runs: 1 to 2 s each on 4 vCPUs (AMD EPYC, Intel Xeon).", "r²SCAN force constants in VASP, 2 runs (216 atoms): 1,077 to 2,698 s each on 32 vCPUs (AMD EPYC, Intel Xeon).", "the T-matrix, and the Boltzmann equation in phono3py, 3 runs: 281 to 419 s each on 16 vCPUs (AMD EPYC, Intel Xeon).", "the scattering's phase shifts, for any resonances, 3 runs: 93 to 96 s each on 16 vCPUs (AMD EPYC).", "HSE06 relaxation in VASP (64 atoms): 369 s on 16 vCPUs (AMD EPYC).", "HSE06 force constants in VASP (64 atoms): 1,285 s on 16 vCPUs (Intel Xeon).", "PBEsol relaxation in VASP (64 atoms): 60 s on 16 vCPUs (AMD EPYC).", "PBEsol force constants in VASP (64 atoms): 170 s on 16 vCPUs (Intel Xeon)."]}